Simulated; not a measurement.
{"formula": "Sc3SnSe2", "space_group": "Immm", "property": "optical response and colour of a metal", "method": {"name": "r²SCAN", "program": "dft", "known_error": "In our tests on 21 metals, its reflectance near 633 nm missed the measured one by 4 percentage points in the median, but by 19 to 28 in copper, TiN and AuAl₂, and in an earlier test by 38 in VN."}, "notes": ["The spectrum is that of independent particles, without local fields or spin–orbit coupling. The free electrons' damping isn't calculated, but taken as 0.1 eV. The transitions between bands are smeared by 0.1 eV, and their lifetimes, which would smooth peaks and dips, are left out.", "A reflectance is a flat surface's at normal incidence, and the colour is that of its mirror reflection in daylight. They and ε are means over polarisations. The film is free-standing and has that mean ε, and the sunlight is AM1.5G. The sphere is far smaller than the wavelength, and a value for a range is a mean over photon energy.", "The lowest plasmon is taken as the first energy at which ε₁ rises through zero with an ε₂ under 2, or under 5 if that zero is sharp. The strongest peak of energy loss can lie far higher. Over 8 eV ε₁ often grazes zero, so the plasmon can be many eV wide, and another zero could have counted. Its energy hasn't been tested against measurement."], "values": {"unscreened_plasma_energy_of_free_electrons_eV": 3.69, "least_unscreened_plasma_energy_over_polarisations_eV": 3.42, "polarisation_of_plasmon_and_onset": "along b", "lowest_plasmon_eV": 17.33, "interband_onset_eV": null, "reflectance_percent": {"450 nm": 39, "550 nm": 41, "633 nm": 42, "650 nm": 42}, "permittivity_at_633_nm": {"ε1": 5.0, "ε2": 13}, "interband_ε2": {"0.5 eV": 14, "0.75 eV": 10, "1 eV": 9.3, "1.25 eV": 9.5, "1.5 eV": 11, "2 eV": 13, "3 eV": 11, "5 eV": 6.9}, "colour_CIELAB": {"L*": 70, "a*": 0, "b*": 2, "C*": 2}, "sunlight_absorbed_by_an_opaque_piece_percent": 56, "daylight_through_a_10_nm_film_percent": 35, "width_of_hyperbolic_range_eV": 0.0, "absorption_of_a_small_sphere_in_water_um2_per_um3": {"400 to 700 nm": 17, "700 to 1350 nm": 8.1}, "mean_interband_ε2_from_800_to_2500_nm": 10}, "structure": {"cell": {"a": 3.948, "b": 5.632, "c": 11.959}, "sites": [["Sc", "2a", 0, 0, 0], ["Sc", "4i", 0, 0, 0.3279], ["Sn", "2d", 0.5, 0, 0.5], ["Se", "4j", 0.5, 0, 0.1653]], "relaxed_in": "r²SCAN", "starting_structure": "a calculated one from the Alexandria database"}, "ground_state": {"method": "r²SCAN", "program": "dft", "energy_above_hull_meV_per_atom": 51, "magnetic_order": "none"}, "notes_on_the_results": {"notes": ["The free electrons' plasma energy is 3.69 eV (3.7 along a, 3.9 along b and 3.4 along c). The plasmon is given for light polarised along b, where the crystal conducts best. That polarisation's ε₁ first rises through zero at 0.99 eV, but with an ε₂ of 5.6 that is too damped to count as a plasmon. The lowest zero that is sharp, or has little loss, is the plasmon at 17.33 eV.", "Up to 8 eV, the mean ε₂ of the transitions between bands has local peaks of 14 at 1.8 eV and 7.1 at 5.8 eV. For light polarised along b, the ε₂ of the transitions between bands is already over 1 at 0.3 eV, the lowest energy that is looked at, so no onset is given. A clear window, in which it stays under 1 just above the plasmon, is looked for only where the plasmon lies under 5 eV.", "At 633 nm, depending on the polarisation, it reflects 39% along a, 43% along b and 43% along c, a contrast of 5 points by the unrounded values.", "Between 0.5 and 5 eV, a small sphere of it in water absorbs with its most prominent peak at 3.94 eV, where its cross-section for each volume is 52 μm² per μm³ and ε is −1.5 + 5.1i for the polarisation that absorbs most. The sphere's plasmon needs ε₁ near −3.5 and a small ε₂.", "From 3.02 eV to 4.16 eV, ε₁ is negative for one polarisation and positive for another, and that is the widest of several such stretches. But to count as hyperbolic it has to be larger in size than ε₂ in both, and no such range is 0.05 eV wide. Within that stretch it comes nearest at 3.88 eV, where ε is 2.3 + 7.4i along a, −1.8 + 5.6i along b and 0.10 + 5.8i along c."]}, "run_times": {"this_property": ["r²SCAN single point with independent-particle optics (6 atoms, 480 k-points, 240-point k-mesh for the optics, 95 bands, k·p interpolation between the k-points): 57 s on 4 vCPUs (AMD EPYC)."]}}